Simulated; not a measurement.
{"formula": "Ba2ZnScSe5", "space_group": "Cmc2_1", "property": "electric field gradients and quadrupole couplings", "method": {"name": "r²SCAN+rVV10", "program": "dft", "known_error": "In our tests on 74 crystals, 83 quadrupole couplings of various elements lay typically 10% from the measured ones, and within 25% four times in five, though small ones can be far off."}, "notes": ["The gradients are for atoms at rest. Vzz is the tensor's principal value of largest size. A coupling is the size of eQVzz/h, for the isotope's tabulated quadrupole moment Q (Stone, IAEA, INDC(NDS)-0833, 2021). A site's number counts its element's sites in the structure's order."], "caution": "Some of these results are doubtful; see the notes after them.", "values": {"sites": {"Ba1": {"Vzz_1e21_V_per_m2": -5.37, "asymmetry": 0.89, "isotope": "137Ba", "quadrupole_coupling_size_MHz": 30.6, "highest_NQR_line_MHz": 17.2}, "Ba2": {"Vzz_1e21_V_per_m2": 3.93, "asymmetry": 0.11, "isotope": "137Ba", "quadrupole_coupling_size_MHz": 22.4, "highest_NQR_line_MHz": 11.2}, "Zn": {"Vzz_1e21_V_per_m2": 3.21, "asymmetry": 0.2, "isotope": "67Zn", "quadrupole_coupling_size_MHz": 9.46, "highest_NQR_line_MHz": 2.82}, "Sc": {"Vzz_1e21_V_per_m2": 1.43, "asymmetry": 0.88, "Vzz_axis": "at 81° to its shortest bond (to Se)", "isotope": "45Sc", "quadrupole_coupling_size_MHz": 7.6, "highest_NQR_line_MHz": 1.49}, "Se1": {"Vzz_1e21_V_per_m2": -9.11, "asymmetry": 0.22}, "Se2": {"Vzz_1e21_V_per_m2": -6.28, "asymmetry": 0.99}, "Se3": {"Vzz_1e21_V_per_m2": 6.41, "asymmetry": 0.28}, "Se4": {"Vzz_1e21_V_per_m2": 4.35, "asymmetry": 0.29}, "Se5": {"Vzz_1e21_V_per_m2": 20.4, "asymmetry": 0.09}}}, "structure": {"cell": {"a": 4.158, "b": 18.373, "c": 12.958}, "sites": [["Ba", "4a", 0, 0.1203, 0], ["Ba", "4a", 0, 0.1287, 0.3716], ["Zn", "4a", 0, 0.4401, 0.2563], ["Sc", "4a", 0, 0.2026, 0.675], ["Se", "4a", 0, 0.0501, 0.6556], ["Se", "4a", 0, 0.2989, 0.0391], ["Se", "4a", 0, 0.3083, 0.3174], ["Se", "4a", 0, 0.3451, 0.6833], ["Se", "4a", 0, 0.5013, 0.4194]], "relaxed_in": "r²SCAN+rVV10", "starting_structure": "a calculated one from the Alexandria database"}, "ground_state": {"method": "r²SCAN+rVV10", "program": "dft", "energy_above_hull_meV_per_atom": 84, "magnetic_order": "none"}, "notes_on_the_results": {"notes": ["At Ba1, Ba2, Zn, Se1, Se2, Se3, Se4 and Se5, a coarser mesh of k-points may change the gradient by up to a quarter, or by 0.04 × 10²¹ V/m² where it is small.", "Where the asymmetry is near 1, Vzz's sign and axis say little."]}, "run_times": {"this_property": ["r²SCAN+rVV10 single point with electric field gradients, 2 runs (18 atoms): 46 s (180 k-points) and 90 s (432 k-points) on 16 vCPUs (AMD EPYC)."]}}